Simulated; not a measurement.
{"series": "Ions by the loss of NiPr2 from MMe2(NiPr2), in the gas", "what_changes": "the central atom, M", "about": "These values are gathered from the members' own records, and the series may have further members that aren't given here. A pair of members is compared in the methods that have both. The methods disagree on it if two put it in opposite orders, each by more than any stated margin, and it's otherwise too close to tell if one is within that margin. Signs are counted likewise. A percentage is null where the mean size is within the margin. Agreement between methods doesn't show that they're right.", "quantities": [{"quantity": "the threshold at 0 K of dissociative attachment, with the electron on what is lost, in eV", "methods_and_checks": ["A threshold is the least energy that an electron has to bring for the parts at rest, with no barrier or resonance calculated, and a negative one means that the step gives out energy. Single points in PySCF, in a triple-zeta basis with diffuse functions (quadruple zeta for CCSD(T)), on ωB97X-D3(BJ) structures, with a shared spin–orbit shift and, unless the value is vertical, zero-point energy. A member may never have been made. Each ion has the lowest form that any start reached. Other isomers weren't searched for, and may lie lower. Thresholds of attachment aren't checked against measurements."], "members": [{"member": "e⁻ + BMe2(NiPr2) → BMe2 + NiPr2⁻", "ωB97M-V": 4.42, "PBE0-D3(BJ)": 4.27, "r²SCAN-D4": 4.02, "B2GP-PLYP-D3(BJ)": 4.32}, {"member": "e⁻ + AlMe2(NiPr2) → AlMe2 + NiPr2⁻", "ωB97M-V": 3.34, "PBE0-D3(BJ)": 3.12, "r²SCAN-D4": 3.01, "B2GP-PLYP-D3(BJ)": 3.25}, {"member": "e⁻ + GaMe2(NiPr2) → GaMe2 + NiPr2⁻", "ωB97M-V": 2.61, "PBE0-D3(BJ)": 2.56, "r²SCAN-D4": 2.43, "B2GP-PLYP-D3(BJ)": 2.7}, {"member": "e⁻ + InMe2(NiPr2) → InMe2 + NiPr2⁻", "ωB97M-V": 1.95, "PBE0-D3(BJ)": 1.87, "r²SCAN-D4": 1.72, "B2GP-PLYP-D3(BJ)": 1.99}, {"member": "e⁻ + SiMe2(NiPr2) → SiMe2 + NiPr2⁻", "ωB97M-V": 1.93, "PBE0-D3(BJ)": 2.22, "r²SCAN-D4": 2.18, "B2GP-PLYP-D3(BJ)": 2.11}, {"member": "e⁻ + PMe2(NiPr2) → PMe2 + NiPr2⁻", "ωB97M-V": 2.24, "PBE0-D3(BJ)": 2.14, "r²SCAN-D4": 1.9, "B2GP-PLYP-D3(BJ)": 2.15}, {"member": "e⁻ + AsMe2(NiPr2) → AsMe2 + NiPr2⁻", "ωB97M-V": 1.62, "PBE0-D3(BJ)": 1.61, "r²SCAN-D4": 1.41, "B2GP-PLYP-D3(BJ)": 1.64}, {"member": "e⁻ + SbMe2(NiPr2) → SbMe2 + NiPr2⁻", "ωB97M-V": 1.46, "PBE0-D3(BJ)": 1.45, "r²SCAN-D4": 1.26, "B2GP-PLYP-D3(BJ)": 1.48}], "agreement": {"margin": 0.05, "all methods": {"on_each_member's_sign": {"agree": 8, "disagree": 0}, "on_each_pair's_order": {"agree": 26, "disagree": 1, "too_close_to_tell": 1}}, "PBE0-D3(BJ) against ωB97M-V": {"on_each_member's_sign": {"agree": 8, "disagree": 0}, "on_each_pair's_order": {"agree": 26, "disagree": 1, "too_close_to_tell": 1}, "mean_difference": -0.0412, "mean_absolute_difference_as_percent_of_the_mean_size": 4.6, "mean_absolute_difference_in_changes_between_members_as_percent_of_their_mean_size": 14.4}, "r²SCAN-D4 against ωB97M-V": {"on_each_member's_sign": {"agree": 8, "disagree": 0}, "on_each_pair's_order": {"agree": 26, "disagree": 1, "too_close_to_tell": 1}, "mean_difference": -0.205, "mean_absolute_difference_as_percent_of_the_mean_size": 10.9, "mean_absolute_difference_in_changes_between_members_as_percent_of_their_mean_size": 18.2}, "B2GP-PLYP-D3(BJ) against ωB97M-V": {"on_each_member's_sign": {"agree": 8, "disagree": 0}, "on_each_pair's_order": {"agree": 26, "disagree": 0, "too_close_to_tell": 2}, "mean_difference": 0.00875, "mean_absolute_difference_as_percent_of_the_mean_size": 3.2, "mean_absolute_difference_in_changes_between_members_as_percent_of_their_mean_size": 10.3}}}, {"quantity": "the threshold at 0 K of dissociative ionisation, in eV", "methods_and_checks": ["A threshold is the least energy that an electron has to bring for the parts at rest, with no barrier or resonance calculated, and a negative one means that the step gives out energy. Single points in PySCF, in a triple-zeta basis with diffuse functions (quadruple zeta for CCSD(T)), on ωB97X-D3(BJ) structures, with a shared spin–orbit shift and, unless the value is vertical, zero-point energy. A member may never have been made. Each ion has the lowest form that any start reached. Other isomers weren't searched for, and may lie lower. The check that follows covers only the members that are marked as within it. On 16 measured thresholds of dissociative ionisation (of halomethanes, three hydrides and three carbonyls), ωB97M-V is off by a mean of 0.25 eV (2.1%), which passes the limit of 3% that was set beforehand, as do its trends."], "members": [{"member": "e⁻ + BMe2(NiPr2) → BMe2⁺ + NiPr2 + 2 e⁻", "ωB97M-V": 11.03, "PBE0-D3(BJ)": 10.98, "r²SCAN-D4": 10.79, "B2GP-PLYP-D3(BJ)": 11.05}, {"member": "e⁻ + AlMe2(NiPr2) → AlMe2⁺ + NiPr2 + 2 e⁻", "ωB97M-V": 10.07, "PBE0-D3(BJ)": 9.96, "r²SCAN-D4": 9.93, "B2GP-PLYP-D3(BJ)": 10.1}, {"member": "e⁻ + GaMe2(NiPr2) → GaMe2⁺ + NiPr2 + 2 e⁻", "ωB97M-V": 9.23, "PBE0-D3(BJ)": 9.1, "r²SCAN-D4": 9.09, "B2GP-PLYP-D3(BJ)": 9.31}, {"member": "e⁻ + InMe2(NiPr2) → InMe2⁺ + NiPr2 + 2 e⁻", "ωB97M-V": 8.5, "PBE0-D3(BJ)": 8.31, "r²SCAN-D4": 8.27, "B2GP-PLYP-D3(BJ)": 8.51}, {"member": "e⁻ + SiMe2(NiPr2) → SiMe2⁺ + NiPr2 + 2 e⁻", "ωB97M-V": 10.41, "PBE0-D3(BJ)": 10.41, "r²SCAN-D4": 10.31, "B2GP-PLYP-D3(BJ)": 10.49}, {"member": "e⁻ + PMe2(NiPr2) → PMe2⁺ + NiPr2 + 2 e⁻", "ωB97M-V": 10.74, "PBE0-D3(BJ)": 10.75, "r²SCAN-D4": 10.6, "B2GP-PLYP-D3(BJ)": 10.81}, {"member": "e⁻ + AsMe2(NiPr2) → AsMe2⁺ + NiPr2 + 2 e⁻", "ωB97M-V": 10.13, "PBE0-D3(BJ)": 10.1, "r²SCAN-D4": 10.01, "B2GP-PLYP-D3(BJ)": 10.21}, {"member": "e⁻ + SbMe2(NiPr2) → SbMe2⁺ + NiPr2 + 2 e⁻", "ωB97M-V": 9.67, "PBE0-D3(BJ)": 9.6, "r²SCAN-D4": 9.52, "B2GP-PLYP-D3(BJ)": 9.7}], "agreement": {"margin": 0.05, "all methods": {"on_each_member's_sign": {"agree": 8, "disagree": 0}, "on_each_pair's_order": {"agree": 28, "disagree": 0}}, "PBE0-D3(BJ) against ωB97M-V": {"on_each_member's_sign": {"agree": 8, "disagree": 0}, "on_each_pair's_order": {"agree": 28, "disagree": 0}, "mean_difference": -0.0713, "mean_absolute_difference_as_percent_of_the_mean_size": 0.7, "mean_absolute_difference_in_changes_between_members_as_percent_of_their_mean_size": 8.4}, "r²SCAN-D4 against ωB97M-V": {"on_each_member's_sign": {"agree": 8, "disagree": 0}, "on_each_pair's_order": {"agree": 28, "disagree": 0}, "mean_difference": -0.158, "mean_absolute_difference_as_percent_of_the_mean_size": 1.6, "mean_absolute_difference_in_changes_between_members_as_percent_of_their_mean_size": 5.7}, "B2GP-PLYP-D3(BJ) against ωB97M-V": {"on_each_member's_sign": {"agree": 8, "disagree": 0}, "on_each_pair's_order": {"agree": 28, "disagree": 0}, "mean_difference": 0.05, "mean_absolute_difference_as_percent_of_the_mean_size": 0.5, "mean_absolute_difference_in_changes_between_members_as_percent_of_their_mean_size": 3.6}}}, {"quantity": "the threshold at 0 K of dissociative attachment, with the electron on what remains, in eV", "methods_and_checks": ["A threshold is the least energy that an electron has to bring for the parts at rest, with no barrier or resonance calculated, and a negative one means that the step gives out energy. Single points in PySCF, in a triple-zeta basis with diffuse functions (quadruple zeta for CCSD(T)), on ωB97X-D3(BJ) structures, with a shared spin–orbit shift and, unless the value is vertical, zero-point energy. A member may never have been made. Each ion has the lowest form that any start reached. Other isomers weren't searched for, and may lie lower. Thresholds of attachment aren't checked against measurements."], "members": [{"member": "e⁻ + BMe2(NiPr2) → BMe2⁻ + NiPr2", "ωB97M-V": 5.1, "PBE0-D3(BJ)": 5.02, "r²SCAN-D4": 4.83, "B2GP-PLYP-D3(BJ)": 5.1}, {"member": "e⁻ + AlMe2(NiPr2) → AlMe2⁻ + NiPr2", "ωB97M-V": 3.15, "PBE0-D3(BJ)": 2.99, "r²SCAN-D4": 2.95, "B2GP-PLYP-D3(BJ)": 3.19}, {"member": "e⁻ + GaMe2(NiPr2) → GaMe2⁻ + NiPr2", "ωB97M-V": 2.37, "PBE0-D3(BJ)": 2.3, "r²SCAN-D4": 2.2, "B2GP-PLYP-D3(BJ)": 2.5}, {"member": "e⁻ + InMe2(NiPr2) → InMe2⁻ + NiPr2", "ωB97M-V": 1.46, "PBE0-D3(BJ)": 1.35, "r²SCAN-D4": 1.21, "B2GP-PLYP-D3(BJ)": 1.5}, {"member": "e⁻ + SiMe2(NiPr2) → SiMe2⁻ + NiPr2", "ωB97M-V": 2.34, "PBE0-D3(BJ)": 2.3, "r²SCAN-D4": 2.18, "B2GP-PLYP-D3(BJ)": 2.44}, {"member": "e⁻ + PMe2(NiPr2) → PMe2⁻ + NiPr2", "ωB97M-V": 2.37, "PBE0-D3(BJ)": 2.3, "r²SCAN-D4": 2.1, "B2GP-PLYP-D3(BJ)": 2.38}, {"member": "e⁻ + AsMe2(NiPr2) → AsMe2⁻ + NiPr2", "ωB97M-V": 1.72, "PBE0-D3(BJ)": 1.67, "r²SCAN-D4": 1.49, "B2GP-PLYP-D3(BJ)": 1.78}, {"member": "e⁻ + SbMe2(NiPr2) → SbMe2⁻ + NiPr2", "ωB97M-V": 1.35, "PBE0-D3(BJ)": 1.3, "r²SCAN-D4": 1.15, "B2GP-PLYP-D3(BJ)": 1.42}], "agreement": {"margin": 0.05, "all methods": {"on_each_member's_sign": {"agree": 8, "disagree": 0}, "on_each_pair's_order": {"agree": 24, "disagree": 0, "too_close_to_tell": 4}}, "PBE0-D3(BJ) against ωB97M-V": {"on_each_member's_sign": {"agree": 8, "disagree": 0}, "on_each_pair's_order": {"agree": 24, "disagree": 0, "too_close_to_tell": 4}, "mean_difference": -0.0788, "mean_absolute_difference_as_percent_of_the_mean_size": 3.2, "mean_absolute_difference_in_changes_between_members_as_percent_of_their_mean_size": 3.4}, "r²SCAN-D4 against ωB97M-V": {"on_each_member's_sign": {"agree": 8, "disagree": 0}, "on_each_pair's_order": {"agree": 25, "disagree": 0, "too_close_to_tell": 3}, "mean_difference": -0.219, "mean_absolute_difference_as_percent_of_the_mean_size": 8.8, "mean_absolute_difference_in_changes_between_members_as_percent_of_their_mean_size": 4.0}, "B2GP-PLYP-D3(BJ) against ωB97M-V": {"on_each_member's_sign": {"agree": 8, "disagree": 0}, "on_each_pair's_order": {"agree": 25, "disagree": 0, "too_close_to_tell": 3}, "mean_difference": 0.0562, "mean_absolute_difference_as_percent_of_the_mean_size": 2.3, "mean_absolute_difference_in_changes_between_members_as_percent_of_their_mean_size": 4.0}}}]}